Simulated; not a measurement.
{"material": "amorphous Ge₂₂Se₄₀Te₃₈", "family": "selector and phase-change alloys", "design": {"base": "Ge", "second": "Te", "second_percent": 38, "third": "Se", "third_percent": 40, "fourth": null, "fourth_percent": 0}, "nominal_atomic_percent": {"Ge": 22.0, "Se": 40.0, "Te": 38.0}, "method": "One cell of this glass, which learned potentials quenched from the melt and DFT then relaxed. One cell's values scatter about the glass's. The melts were cooled under a load, which was chosen to bring six trial glasses near their measured densities. So fast a quench leaves more disorder than a real glass has, and the composition may really crystallise or unmix. VASP then calculated the cells in r²SCAN+rVV10 at one k-point, without spin. A cell counts as relaxed if no force is over 0.15 eV/Å. A learned potential proposes how the ions follow a strain or a field, and directions in which it slides are pinned. That can leave one cell's modulus a fifth too high. The moduli are Voigt's averages, an upper bound. Neighbours are counted within 0.4 Å of the sum of their covalent radii but not across four-membered rings, and their means are over the atoms. The mean bond length averages each kind of bond's median. The formation energy is from the elements' crystals and molecules, whose runs had their own cutoff and k-meshes, with no correction. The electrons' responses are plain r²SCAN's. The spectrum is of independent electrons on a finer mesh, with the empty bands raised by HSE06's shift. Tauc's line is fitted where α is 100,000 to 400,000 per cm. The index is at 1550 nm, from that spectrum alone. The index leaves out the defects' absorption, below the Tauc gap or under 0.25 eV in r²SCAN. A nearly gapless cell's index can be a fifth from the others'.", "check_against_measurements": {"summary": "Against measurements on chalcogenide films and glasses, this method's mean error, and its root-mean-square error in a change, were: density 3% low and 4% (32 cases, and 1 with no value); Young's modulus 14% low and 20% (32 cases); index 7% high and 11% (18 cases); dielectric constant κ 4% high and 24% (8 cases, and 2 with no value); Tauc gap 22% low and 29% (27 cases). Over amorphous materials of all sorts, they were 1% high and 2% for 50 bond lengths, and 1% high and 13% for 53 coordination numbers. Between like materials the Tauc gap did no better than predicting no change. There were too few cases to judge dielectric constant κ. No formation energy or thermal conductivity was compared.", "properties": {"density": {"bar": "met", "least_change_taken_as_resolved": "10%"}, "Young's modulus": {"bar": "missed, with an error in a change of 20%, against a bar of 13% and 44% for predicting no change", "least_change_taken_as_resolved": "22%"}, "refractive index": {"bar": "missed, with an error in a change of 11%, against a bar of 3.5% and 22% for predicting no change", "least_change_taken_as_resolved": "13%"}, "mean bond length": {"bar": "missed, with an error in a change of 2.7% among films, against a bar of 2% and 22% for predicting no change", "least_change_taken_as_resolved": "4%"}, "mean coordination number": {"bar": "missed, with an error in a change of 13% (15% among films), against a bar of 10% and 69% for predicting no change", "least_change_taken_as_resolved": "17%"}}, "failed": {"Tauc gap, between like materials": "an error in a change of 29%, against a bar of 9% and 24% for predicting no change"}}, "atoms_in_the_cell": {"Ge": 22, "Se": 40, "Te": 38}, "density_g_per_cm3": 4.792, "youngs_modulus_gpa": 18.475, "mean_coordination": 2.46, "mean_bond_length_angstrom": 2.509, "formation_energy_ev_per_atom": -0.086, "bulk_modulus_gpa": 13.206, "shear_modulus_gpa": 7.292, "failures": [], "structure_from_the_learned_potential": {"cubic_cell_side_angstrom": 14.857, "positions_angstrom": {"Ge": [[10.994, 9.159, 6.561], [6.883, 0.63, 8.74], [1.171, 0.36, 10.434], [2.943, 0.642, 0.652], [13.146, 4.969, 13.886], [10.782, 11.965, 5.395], [13.334, 5.284, 2.661], [10.171, 14.315, 12.484], [12.127, 7.979, 0.335], [12.572, 14.835, 4.119], [5.724, 13.749, 12.939], [1.907, 12.842, 13.151], [8.172, 12.576, 0.116], [7.867, 2.72, 3.053], [0.144, 2.548, 4.376], [6.081, 5.253, 1.311], [14.32, 0.613, 7.351], [7.274, 12.551, 11.091], [11.296, 11.063, 13.579], [9.104, 2.232, 10.293], [3.245, 2.603, 12.983], [9.152, 14.24, 3.224]], "Se": [[9.336, 4.573, 9.908], [9.197, 1.037, 8.256], [7.127, 0.462, 2.742], [1.441, 2.186, 14.506], [14.079, 1.445, 9.556], [1.235, 1.914, 6.397], [6.238, 13.225, 9.003], [3.399, 1.122, 2.939], [6.828, 1.787, 10.855], [9.615, 8.124, 8.166], [12.604, 12.483, 3.969], [9.163, 13.69, 5.547], [10.814, 5.067, 13.318], [12.19, 0.83, 6.344], [12.311, 10.287, 0.744], [3.016, 1.835, 10.694], [5.719, 3.756, 3.099], [14.656, 0.521, 3.163], [3.768, 12.878, 11.728], [10.938, 0.831, 2.639], [9.8, 9.929, 4.661], [14.237, 3.751, 12.213], [11.722, 7.013, 2.501], [2.069, 13.602, 8.915], [0.228, 14.338, 12.392], [9.594, 13.022, 10.623], [11.709, 11.265, 7.459], [2.325, 13.207, 0.607], [8.931, 10.736, 13.65], [12.015, 13.311, 13.624], [5.839, 12.39, 0.147], [8.627, 2.869, 5.31], [8.562, 14.775, 14.163], [9.258, 12.135, 2.15], [4.877, 1.152, 14.177], [10.804, 1.68, 11.87], [0.616, 6.232, 3.018], [14.09, 7.124, 14.171], [13.276, 3.627, 0.973], [11.993, 9.696, 11.73]], "Te": [[7.378, 4.025, 14.276], [6.937, 9.936, 10.53], [4.476, 5.087, 12.873], [1.855, 3.96, 2.987], [7.972, 10.099, 7.975], [5.279, 1.428, 6.833], [13.558, 5.538, 10.349], [3.66, 5.868, 0.605], [14.034, 10.943, 10.875], [7.64, 7.259, 2.062], [2.633, 11.168, 6.329], [3.661, 4.749, 5.652], [0.533, 10.859, 2.781], [4.352, 4.939, 9.74], [2.889, 13.761, 4.357], [1.646, 7.745, 8.027], [13.759, 8.199, 8.411], [4.891, 7.657, 9.37], [0.82, 10.433, 13.113], [5.937, 4.526, 7.543], [1.489, 5.02, 7.302], [5.873, 10.738, 3.657], [12.75, 3.814, 4.724], [7.486, 6.9, 4.802], [5.002, 9.741, 6.071], [12.784, 7.433, 5.902], [9.47, 3.647, 1.2], [10.048, 7.486, 13.683], [6.471, 7.397, 13.182], [4.836, 8.768, 2.061], [2.965, 8.744, 11.074], [9.6, 5.225, 5.335], [2.2, 9.492, 1.063], [0.809, 9.462, 5.099], [4.804, 9.554, 13.034], [14.826, 12.95, 7.6], [11.629, 4.41, 8.766], [5.237, 13.673, 5.707]]}}, "structure_relaxed_by_dft": {"cubic_cell_side_angstrom": 14.931, "positions_angstrom": {"Ge": [[10.789, 9.285, 6.718], [6.87, 0.724, 8.72], [1.121, 0.212, 10.48], [3.042, 0.506, 0.608], [13.281, 4.943, 13.895], [10.75, 12.097, 5.519], [13.563, 5.298, 2.623], [10.159, 14.382, 12.564], [12.28, 7.984, 0.311], [12.68, 14.866, 4.208], [5.638, 13.673, 13.031], [1.836, 12.867, 13.27], [8.222, 12.649, 0.149], [8.038, 2.814, 3.15], [0.215, 2.503, 4.454], [6.134, 5.188, 1.36], [14.431, 0.523, 7.365], [7.162, 12.778, 11.048], [11.287, 11.087, 13.608], [9.109, 2.219, 10.388], [3.327, 2.542, 12.876], [9.273, 14.374, 3.22]], "Se": [[9.357, 4.546, 9.929], [9.226, 1.015, 8.355], [7.302, 0.579, 2.671], [1.622, 2.113, 14.551], [14.065, 1.198, 9.61], [1.25, 1.915, 6.518], [6.107, 13.41, 8.98], [3.45, 1.029, 2.895], [6.808, 1.767, 10.903], [9.292, 8.27, 8.248], [12.665, 12.497, 4.16], [9.205, 13.896, 5.567], [10.968, 5.057, 13.26], [12.282, 0.807, 6.407], [12.323, 10.314, 0.702], [2.935, 1.742, 10.619], [5.843, 3.767, 3.227], [14.778, 0.443, 3.276], [3.732, 12.793, 11.845], [11.112, 0.839, 2.683], [9.675, 10.107, 4.769], [14.374, 3.676, 12.235], [11.965, 7.067, 2.503], [2.004, 13.462, 9.011], [0.241, 14.449, 12.549], [9.531, 13.074, 10.723], [11.515, 11.38, 7.643], [2.375, 13.152, 0.637], [8.896, 10.813, 13.725], [12.004, 13.344, 13.663], [5.848, 12.509, 0.239], [8.827, 2.996, 5.39], [8.531, 14.846, 14.213], [9.375, 12.251, 2.155], [4.987, 0.955, 14.077], [10.822, 1.669, 11.965], [0.811, 6.115, 3.03], [14.226, 7.101, 14.189], [13.42, 3.629, 0.935], [12.033, 9.804, 11.72]], "Te": [[7.5, 3.937, 14.448], [6.628, 10.193, 10.72], [4.681, 5.116, 12.935], [1.913, 3.761, 2.936], [7.829, 10.403, 8.193], [5.459, 1.603, 6.706], [13.63, 5.328, 10.298], [3.662, 5.565, 0.57], [13.98, 11.221, 10.895], [7.47, 7.356, 2.048], [3.103, 11.161, 6.397], [3.667, 5.187, 5.789], [0.671, 10.928, 3.061], [4.713, 4.954, 9.766], [3.034, 13.76, 4.414], [1.43, 7.922, 8.369], [13.554, 8.03, 8.537], [4.694, 7.742, 9.43], [0.632, 10.55, 13.141], [6.084, 4.929, 7.433], [1.63, 5.191, 7.539], [5.568, 10.906, 2.991], [12.94, 3.857, 4.71], [7.607, 6.958, 4.79], [5.586, 10.144, 5.646], [12.716, 7.753, 5.912], [9.578, 3.853, 1.328], [10.202, 7.435, 13.782], [6.472, 7.406, 13.298], [4.465, 8.637, 1.906], [2.876, 8.707, 11.273], [9.815, 5.339, 5.216], [1.864, 9.438, 1.079], [1.151, 9.474, 5.338], [4.753, 9.565, 13.203], [0.025, 12.928, 7.492], [11.613, 4.253, 8.762], [5.484, 13.932, 5.609]]}}, "run_times": ["melt and quench on a learned NEP in LAMMPS, and an anneal on PET-MAD-S 1.6, 6 runs (100 atoms): 966 to 1,017 s each on 4 vCPUs (AMD EPYC).", "r²SCAN+rVV10 relaxation in VASP, 6 runs (100 atoms): 871 to 1,940 s each on 16 vCPUs (AMD EPYC, Intel Xeon).", "r²SCAN response to a field in VASP, 3 runs (100 atoms): 2,107 to 3,896 s each on 16 vCPUs (AMD EPYC).", "r²SCAN+rVV10 force constants in VASP, 3 runs (100 atoms): 523 to 1,070 s each on 16 vCPUs (AMD EPYC).", "r²SCAN+rVV10 elastic constants in VASP, 6 runs (100 atoms): 770 to 1,974 s each on 16 vCPUs (AMD EPYC, Intel Xeon).", "HSE06 levels in VASP, 4 runs (100 atoms): 160 to 457 s each on 16 vCPUs (AMD EPYC, Intel Xeon).", "r²SCAN optical spectrum in VASP, 4 runs (100 atoms): 607 to 974 s each on 16 vCPUs (AMD EPYC, Intel Xeon).", "r²SCAN response to a field in VASP, with no result: 5,461 s on 16 vCPUs (AMD EPYC)."]}